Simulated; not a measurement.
{"formula": "C18H18N4NiO6", "space_group": "P-1", "property": "magnetic ground state among collinear orders", "method": {"name": "r²SCAN+rVV10", "program": "dft", "known_error": "On insulators without a U in our tests, it told rightly whether a magnet has a net moment or is an antiferromagnet in 124 of 135, missed measured ordered moments by 0.4 μB on average, and gave an order to 9 of 22 that really have none. Its competing phases and elements may have used any of our builds. Put on one zero, their energies agreed within 0.13 meV per atom in nine of ten, but about one magnetic run in fifty ended in another state."}, "notes": ["The moments are spins alone, and a site's is that within a sphere whose radius is about 0.4 of its atom's shortest bond.", "A label such as N1 counts that element's sites, in the structure's order.", "Without a U, the gap in r²SCAN+rVV10 of a compound with moments on an open d shell can be several times too narrow."], "caution": "Some of these results are doubtful; see the notes after them.", "structure": {"cell": {"a": 6.868, "b": 8.457, "c": 8.707, "alpha": 99.91, "beta": 113.73, "gamma": 102.8}, "sites": [["N", "2i", 0.1334, 0.9864, 0.2519], ["N", "2i", 0.2656, 0.0645, 0.5415], ["H", "2i", 0.073, 0.6462, 0.0803], ["H", "2i", 0.1658, 0.4438, 0.2519], ["H", "2i", 0.1799, 0.2352, 0.3903], ["H", "2i", 0.2805, 0.9808, 0.909], ["H", "2i", 0.3188, 0.8468, 0.0108], ["H", "2i", 0.3172, 0.5332, 0.575], ["H", "2i", 0.316, 0.1362, 0.6664], ["H", "2i", 0.3782, 0.8254, 0.7348], ["H", "2i", 0.4148, 0.5433, 0.1349], ["Ni", "1a", 0, 0, 0], ["C", "2i", 0.138, 0.6844, 0.2215], ["C", "2i", 0.1703, 0.8488, 0.3116], ["C", "2i", 0.1902, 0.5725, 0.3191], ["C", "2i", 0.1917, 0.1106, 0.3928], ["C", "2i", 0.2544, 0.8971, 0.4952], ["C", "2i", 0.2755, 0.6231, 0.5022], ["C", "2i", 0.31, 0.7864, 0.5937], ["C", "2i", 0.3517, 0.279, 1.0026], ["C", "2i", 0.445, 0.4649, 0.04], ["O", "2i", 0.2004, 0.8805, 0.9299], ["O", "2i", 0.2338, 0.2324, 0.0764], ["O", "2i", 0.3928, 0.1788, 0.9015]], "relaxed_in": "r²SCAN+rVV10", "starting_structure": "a measured one from the Crystallography Open Database"}, "values": {"magnetic_order": "ferromagnetic", "kind_of_order_is_decided_in_this_method": false, "net_moment_μB_per_formula_unit": 2.0, "magnetisation_T": 0.054, "site_moments_μB": {"N1": 0.03, "Ni": 1.67, "O2": 0.04}, "list_of_orders": [{"order": "spins opposed in none of the Ni–Ni pairs at 6.87 Å, all at 8.46 Å and all at 8.65 Å", "energy_meV_per_magnetic_atom": -0.4}, {"order": "spins opposed in all of the Ni–Ni pairs at 6.87 Å, none at 8.46 Å and none at 8.65 Å", "energy_meV_per_magnetic_atom": -0.3}, {"order": "spins opposed in all of the Ni–Ni pairs at 6.87 Å, none at 8.46 Å and all at 8.65 Å", "energy_meV_per_magnetic_atom": -0.3}, {"order": "spins opposed in none of the Ni–Ni pairs at 6.87 Å, all at 8.46 Å and none at 8.65 Å", "energy_meV_per_magnetic_atom": -0.2}, {"order": "parallel spins", "energy_meV_per_magnetic_atom": 0}]}, "ground_state": {"method": "r²SCAN+rVV10", "program": "dft", "energy_above_hull_meV_per_atom": 156}, "notes_on_the_results": {"notes": ["By their coarse meshes of k-points, the list's energies can be several meV off.", "The lowest orders that were compared lie within 1 meV per magnetic atom of each other, so in this method the crystal would order only below about 10 K, if at all, unless other pairs of spins couple more strongly.", "The magnetic order is undecided, since the lowest states are too close to rank with confidence. One of them has opposed spins and no net moment, and the values are for another.", "No state is clearly lower than this one, of those found from nine collinear starts. The list's distances and energies, per Ni, are from rougher runs with fewer k-points, on the structure relaxed from parallel spins. With the full k-points, and relaxed only where that promised a gain, the best other state lies 0.2 meV per Ni lower. That is so slight that parallel spins are shown by convention. The gap depends on the order: in r²SCAN+rVV10 and on the same k-points, another state, with opposed spins and no net moment, has a gap that is 0.09 eV wider. The list leaves out further states, from −0.1 up.", "Removing the spin costs 1.9 eV with no atom moved, so that wasn't relaxed."]}}